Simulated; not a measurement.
{"formula": "CaRuCu", "space_group": "Imma", "property": "relaxed structure and formation energy", "method": {"name": "r²SCAN", "program": "dft", "known_error": "On alloys and other crystals with few anions or none in our tests, it missed measured formation enthalpies by 0.05 eV per atom and volumes by 1.5% on average. Its competing phases and elements may have used any of our builds. Put on one zero, their energies agreed within 0.13 meV per atom in nine of ten, but about one magnetic run in fifty ended in another state."}, "notes": ["A learned potential took the relaxation's first steps, and DFT finished it. No distortion of lower symmetry was looked for, except any that an order of spins or orbitals brings, so the crystal may be unstable against one.", "The hull is built from a list of measured and predicted phases of these elements, in the same method. Most of those were relaxed by a learned potential and then loosely by DFT, which in a few left the potential's cell as it was.", "In our tests the cohesive energies of 22 transition metals missed by 0.4 eV per atom on average, and a compound carries its elements' errors in proportion.", "The states at the Fermi level are averaged over about 0.1 eV.", "The formation energy is relative to fcc Ca, hcp Ru and fcc Cu.", "Our list of phases has no other structure of this formula, so none was compared."], "structure": {"cell": {"a": 4.948, "b": 5.373, "c": 7.721}, "sites": [["Ca", "4e", 0, 0.25, 0.6184], ["Ru", "4c", 0.25, 0.25, 0.25], ["Cu", "4a", 0, 0, 0]], "relaxed_in": "r²SCAN", "before_relaxation": {"source": "a calculated one from the Alexandria database", "space_group": "Imma", "cell": {"a": 5.042, "b": 5.377, "c": 7.79}, "sites": [["Ca", "4e", 0, 0.25, 0.6188], ["Ru", "4c", 0.25, 0.25, 0.25], ["Cu", "4a", 0, 0, 0]]}}, "values": {"formation_energy_eV_per_atom": -0.068, "energy_above_hull_meV_per_atom": 4, "cohesive_energy_eV_per_atom": 4.16, "band_gap_eV": 0.0, "states_at_fermi_level_per_eV_per_atom": 0.43, "unenhanced_sommerfeld_coefficient_mJ_per_K2_per_mol_of_atoms": 1.0, "density_g_per_cm3": 6.62, "volume_Å3_per_atom": 17.1, "magnetic_order": "none", "dimensions_of_bonding": 3, "is_polar": false, "nearest_neighbours_Å": {"Ru–Ru": 2.47, "Ru–Cu": 2.66, "Ca–Cu": 2.96}, "neighbours": {"Ca": "6 Cu (4 at 2.96 and 2 at 3.24 Å), 6 Ru (2 at 3.10 and 4 at 3.13 Å) and 4 Ca (2 at 3.20 and 2 at 3.25 Å)", "Ru": "2 Ru at 2.47 Å, 4 Cu at 2.66 Å and 6 Ca (2 at 3.10 and 4 at 3.13 Å) [icosahedron]", "Cu": "4 Ru at 2.66 Å, 2 Cu at 2.69 Å and 6 Ca (4 at 2.96 and 2 at 3.24 Å) [icosahedron]"}, "lowest_mixture_of_other_formulas": [{"formula": "CaCu", "space_group": "P2_1/m", "share_of_atoms": 0.667, "formation_energy_eV_per_atom": -0.108, "structure_is_from": "the Materials Project"}, {"formula": "Ru", "share_of_atoms": 0.333}], "energy_above_that_mixture_meV_per_atom": 4}, "notes_on_the_results": {"notes": ["No lower state came from starting with parallel or opposed spins."]}, "run_times": {"relaxation_and_ground_state": ["The learned potential PET-MAD, first guess at the structure, which DFT may not use (6 atoms): 14 s on 4 vCPUs (AMD EPYC).", "r²SCAN single point, 11 runs: from 6 s (6 atoms, 384 k-points, light settings) to 20 s (6 atoms, 5×5×5 k-mesh, spin-polarised) on 4 vCPUs, summing to 2.3 min.", "r²SCAN single point, 2 runs (12 atoms, 192 k-points, spin-polarised, light settings): 13 to 18 s each on 16 vCPUs (AMD EPYC).", "r²SCAN relaxation (6 atoms, 384 k-points, 6 steps): 14 s on 4 vCPUs (AMD EPYC).", "r²SCAN relaxation (6 atoms, 10×10×10 k-mesh, 4 steps): 10 s on 16 vCPUs (AMD EPYC).", "r²SCAN single point with band energies (6 atoms, 8×8×8 k-mesh, bands at 322 k-points): 8 s on 16 vCPUs (AMD EPYC).", "Together these used 24 vCPU-minutes."]}}